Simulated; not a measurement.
{"formula": "SrTa4O11", "space_group": "P6_322", "property": "band gap under pressure", "method": {"name": "r²SCAN, from cells of slightly less and more volume with the shape and atoms relaxed, at 0 K", "program": "dft", "known_error": "In our tests of r²SCAN on nine mostly stiff crystals without moments, the gap's dE/d ln V was on average 1.0 eV from the measured one and its dE/dP 7 meV per GPa, though a soft crystal's error per GPa can be many times that."}, "notes": ["The slopes leave out spin–orbit coupling, which can change them.", "The remaining notes are on the crystal's structure and ground state.", "In a wide-gap oxide of Ti, V, Nb, Ta, Mo or W, the gap in r²SCAN is typically 0 to 15% below the measured edge of absorption, by our tests.", "With spin–orbit coupling a gap in r²SCAN is usually too narrow, so it needn't be nearer the real one than the gap without."], "structure": {"cell": {"a": 6.263, "c": 12.356}, "sites": [["Sr", "2c", "1/3", "2/3", 0.25], ["Ta", "2d", "1/3", "2/3", 0.75], ["Ta", "6g", 0.6433, 0, 0], ["O", "4f", "1/3", "2/3", 0.0342], ["O", "6g", 0.2448, 0, 0], ["O", "12i", 0.0624, 0.4343, 0.6542]], "relaxed_in": "r²SCAN", "starting_structure": "a measured one from the Crystallography Open Database"}, "values": {"gap_slope_with_pressure_meV_per_GPa": 21.5, "gap_slope_with_log_volume_eV": -3.99, "least_direct_gap_slope_with_log_volume_eV": -3.97, "hydrostatic_bulk_modulus_GPa": 186}, "ground_state": {"method": "r²SCAN", "program": "dft", "energy_above_hull_meV_per_atom": 0, "band_gap_eV": 4.05, "band_gap_with_spin_orbit_eV": 3.84, "magnetic_order": "none"}, "notes_on_the_results": {"notes": ["With 2% less and more volume (steps of 0.02 in ln V), and the shape and atoms relaxed, the pressure changes by +3.81 and −3.61 GPa, which is a bulk modulus of 186 GPa. Each 1% of volume changes a by 0.38% and c by 0.24%.", "The r²SCAN gap changes by +81 meV when squeezed and by −78 meV when stretched, so dE/d ln V is −3.99 eV and dE/dP is 21.5 meV per GPa.", "The least direct gap changes by +84 meV when squeezed and by −75 meV when stretched, so its dE/d ln V is −3.97 eV and its dE/dP is 21.4 meV per GPa."]}, "run_times": {"this_property": ["r²SCAN relaxation in a fixed cell, 7 runs (32 atoms, 108 k-points): from 18 s (1 step) to 71 s (7 steps) on 16 vCPUs, summing to 5.3 min.", "r²SCAN single point with band energies, 3 runs (32 atoms, 32 k-points, bands at 39 k-points): 27 to 30 s each on 16 vCPUs, summing to 87 s.", "Together these used 1.8 vCPU-hours."]}}